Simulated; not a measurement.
{"formula": "C12HNF10", "space_group": "C2", "property": "band gap", "method": {"name": "HSE06, without phonons or spin–orbit coupling, but for the values that name the coupling", "program": "dft", "known_error": ""}, "notes": ["Coordinates of k are in the reciprocal axes of the conventional cell."], "values": {"band_gap_eV": 3.85, "gap_type": "indirect", "valence_top_at": "zone-boundary point k = (1, 0, −0.5)", "conduction_bottom_at": "Γ", "least_direct_gap_eV": 3.92, "least_direct_gap_at": "Γ", "band_gap_with_spin_orbit_eV": 3.85}, "structure": {"cell": {"a": 20.983, "b": 5.926, "c": 4.289, "beta": 103.38}, "sites": [["C", "4c", 0.0566, 0, 0.9597], ["C", "4c", 0.0793, 0.793, 0.0967], ["C", "4c", 0.0957, 0.1087, 0.7832], ["C", "4c", 0.1369, 0.6973, 0.0534], ["C", "4c", 0.1538, 0.0169, 0.7413], ["C", "4c", 0.1743, 0.8082, 0.8739], ["H", "2a", 0, 0.2748, 0], ["N", "2a", 0, 0.1044, 0], ["F", "4c", 0.0458, 0.683, 0.2804], ["F", "4c", 0.076, 0.3087, 0.6497], ["F", "4c", 0.1567, 0.5001, 0.1899], ["F", "4c", 0.1889, 0.1249, 0.5671], ["F", "4c", 0.2289, 0.7152, 0.8261]], "relaxed_in": "r²SCAN+rVV10", "starting_structure": "a measured one from the Crystallography Open Database"}, "ground_state": {"method": "r²SCAN+rVV10", "program": "dft", "energy_above_hull_meV_per_atom": 331, "band_gap_eV": 2.87, "magnetic_order": "none"}, "notes_on_the_results": {"notes": ["Spin–orbit coupling doesn't change the gap in r²SCAN on this structure, and so is taken not to change HSE06's.", "The remaining notes are on the crystal's structure and ground state.", "Its volume ends 6% smaller than in the measured structure from which it began. The calculation leaves out thermal and zero-point expansion."]}, "run_times": {"this_property": ["HSE06 single point with band energies (24 atoms, 42 k-points, bands at 4 k-points): 30 s on 16 vCPUs (AMD EPYC).", "r²SCAN single point (24 atoms, 40 k-points): 22 s on 4 vCPUs (Intel Xeon).", "r²SCAN single point (24 atoms, 160 k-points): 11 s on 16 vCPUs (AMD EPYC).", "r²SCAN single point with band energies (24 atoms, 40 k-points, bands at 77 k-points): 8 s on 16 vCPUs (AMD EPYC).", "r²SCAN single point with band energies (24 atoms, 40 k-points, bands at 19 k-points): 31 s on 4 vCPUs (Intel Xeon).", "r²SCAN+SOC single point with band energies (24 atoms, 40 k-points, with a search for the band edges over many further k-points): 33 s on 16 vCPUs (AMD EPYC).", "Together these used 25 vCPU-minutes.", "Of these, the runs added for a study of the band edges with spin–orbit coupling (methods run: r²SCAN, r²SCAN+SOC) used 17 vCPU-minutes.", "A calculation may also rest on runs that weren't added for it."]}}